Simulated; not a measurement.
{"formula": "AuTa2Se6", "space_group": "C2/m", "property": "Mössbauer parameters", "of": {"nucleus": "197Au"}, "method": {"name": "r²SCAN+rVV10", "program": "dft", "known_error": "Those of linear gold(I) were 11 to 38% too small, and those of square-planar gold(III) up to 1.9 mm/s off, most of all where the measured one is near zero."}, "notes": ["Spin–orbit coupling is left out, which can move the gradients at and beside Au and Ta. In our tests it moved some heavy elements' by next to nothing, and Bi's in Bi₂Se₃ by over half."], "structure": {"cell": {"a": 12.614, "b": 3.419, "c": 10.57, "beta": 115.99}, "sites": [["Au", "2a", 0, 0, 0], ["Ta", "4i", 0.3162, 0, 0.7063], ["Se", "4i", 0.0124, 0, 0.2444], ["Se", "4i", 0.2226, 0, 0.1322], ["Se", "4i", 0.3407, 0, 0.4594]], "relaxed_in": "r²SCAN+rVV10", "starting_structure": "a calculated one from the Alexandria database"}, "values": {"sites": {"Au": {"isomer_shift_mm_per_s": null, "quadrupole_splitting_mm_per_s": 1.6, "Vzz_1e21_V_per_m2": 15.0, "asymmetry": 0.21, "Vzz_axis": "along b"}}}, "ground_state": {"method": "r²SCAN+rVV10", "program": "dft", "energy_above_hull_meV_per_atom": 19, "magnetic_order": "none"}, "notes_on_the_results": {"notes": ["The parameters are for atoms at rest. Velocities are for the γ ray of 77.3 keV. The splitting has the sign of eQVzz, for the ground level's tabulated quadrupole moment Q of +547 mb (Stone, IAEA, INDC(NDS)-0833, 2021).", "At Au the isomer shift comes out as +1.16 mm/s.", "By Löwdin's projections in the DFT code, Au's d orbitals hold 9.50 electrons, and dxy + dx²−y² − (dxz + dyz)/2 − dz² is −0.29, with z along the axis of Vzz. These counts move charge from anions to cations, so they compare only between sites with like neighbours, and to about 0.03 electron. A positive imbalance makes Vzz more positive, but uneven p orbitals, which aren't counted, often outweigh it.", "The isomer shift is against a source in Pt, from the density at the nucleus by a straight line that is fitted to the measured shifts of 12 sites. It misses those by nearly a fifth of their range, so the shift isn't given as a value."]}, "run_times": {"this_property": ["r²SCAN+rVV10 single point with electric field gradients (9 atoms, 2,100 k-points): 46 s on 16 vCPUs (Intel Xeon).", "r²SCAN+rVV10 single point with electric field gradients on a coarser k-mesh as a check (9 atoms, 960 k-points): 2.6 min on 4 vCPUs (Intel Xeon).", "r²SCAN+rVV10 single point (9 atoms, 432 k-points): 19 s on 16 vCPUs (AMD EPYC).", "Together these used 28 vCPU-minutes."]}}